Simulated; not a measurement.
{"formula": "Y2CuB2", "space_group": "Cmmm", "property": "relaxed structure and formation energy", "method": {"name": "r²SCAN", "program": "dft", "known_error": "On alloys and other crystals with few anions or none in our tests, it missed measured formation enthalpies by 0.05 eV per atom and volumes by 1.5% on average. Its competing phases and elements may have used any of our builds. Put on one zero, their energies agreed within 0.13 meV per atom in nine of ten, but about one magnetic run in fifty ended in another state."}, "notes": ["A learned potential took the relaxation's first steps, and DFT finished it. No distortion of lower symmetry was looked for, except any that an order of spins or orbitals brings, so the crystal may be unstable against one.", "The hull is built from a list of measured and predicted phases of these elements, in the same method. Most of those were relaxed by a learned potential and then loosely by DFT, which in a few left the potential's cell as it was.", "In our tests the cohesive energies of 22 transition metals missed by 0.4 eV per atom on average, and a compound carries its elements' errors in proportion.", "The states at the Fermi level are averaged over about 0.1 eV.", "The formation energy is relative to hcp Y (ferromagnetic in r²SCAN, unlike the real metal; the moments lower that metal by about 40 meV per Y atom), fcc Cu and α-rhombohedral B.", "Our list of phases has no other structure of this formula, so none was compared."], "caution": "Some of these results are doubtful; see the notes after them.", "structure": {"cell": {"a": 3.193, "b": 13.922, "c": 3.612}, "sites": [["Y", "4i", 0, 0.1312, 0], ["Cu", "2c", 0.5, 0, 0.5], ["B", "4j", 0, 0.2711, 0.5]], "relaxed_in": "r²SCAN", "before_relaxation": {"source": "a calculated one from the Open Quantum Materials Database", "space_group": "Cmmm", "cell": {"a": 3.195, "b": 13.984, "c": 3.601}, "sites": [["Y", "4i", 0, 0.1331, 0], ["Cu", "2c", 0.5, 0, 0.5], ["B", "4j", 0, 0.271, 0.5]]}}, "values": {"formation_energy_eV_per_atom": -0.387, "energy_above_hull_meV_per_atom": 87, "cohesive_energy_eV_per_atom": 5.29, "band_gap_eV": 0.0, "states_at_fermi_level_per_eV_per_atom": 0.63, "unenhanced_sommerfeld_coefficient_mJ_per_K2_per_mol_of_atoms": 1.49, "density_g_per_cm3": 5.44, "volume_Å3_per_atom": 16.06, "magnetic_order": "ferromagnetic", "kind_of_order_is_decided_in_this_method": false, "net_moment_μB_per_formula_unit": 0.51, "dimensions_of_bonding": 3, "is_polar": false, "nearest_neighbours_Å": {"B–B": 1.7, "Y–B": 2.66, "Y–Cu": 3.02}, "neighbours": {"Y": "6 B (2 at 2.66 and 4 at 2.77 Å), 4 Cu at 3.02 Å and 7 Y (2 at 3.19 and 5 at 3.61 to 3.67 Å)", "Cu": "8 Y at 3.02 Å, 2 B at 3.19 Å and 2 Cu at 3.19 Å", "B": "2 B at 1.70 Å (140° apart) and 6 Y (2 at 2.66 and 4 at 2.77 Å)"}, "lowest_mixture_of_other_formulas": [{"formula": "YB2", "space_group": "P6/mmm", "share_of_atoms": 0.6, "formation_energy_eV_per_atom": -0.629, "structure_is_from": "the Materials Project"}, {"formula": "YCu", "space_group": "Pnma", "share_of_atoms": 0.4, "formation_energy_eV_per_atom": -0.242, "structure_is_from": "the Materials Project"}], "energy_above_that_mixture_meV_per_atom": 87}, "notes_on_the_results": {"notes": ["The magnetic order is undecided, since the lowest states are too close to rank with confidence. DFT often gives a metal weak moments that the real one lacks, so this one's may not be real."]}, "run_times": {"relaxation_and_ground_state": ["The learned potential PET-MAD, first guess at the structure, which DFT may not use (5 atoms): 14 s on 4 vCPUs (Intel Xeon).", "r²SCAN single point, 10 runs: from 7 s (5 atoms, 189 k-points, spin-polarised) to 41 s (10 atoms, 240 k-points, spin-polarised, light settings) on 4 vCPUs, summing to 3.0 min.", "r²SCAN single point, 2 runs (10 atoms, 240 k-points, spin-polarised, light settings): 10 to 11 s each on 16 vCPUs (AMD EPYC).", "r²SCAN relaxation, 2 runs (5 atoms): 8 s (1,188 k-points, 4 steps) and 13 s (450 k-points, spin-polarised, 6 steps) on 16 vCPUs (AMD EPYC).", "r²SCAN single point with band energies (5 atoms, 1,188 k-points, bands at 451 k-points, spin-polarised): 11 s on 16 vCPUs (AMD EPYC).", "Together these used 27 vCPU-minutes."]}}